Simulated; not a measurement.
{"formula": "Hf2TlC", "space_group": "P6_3/mmc", "property": "optical response and colour of a metal", "method": {"name": "r²SCAN", "program": "dft", "known_error": "In our tests on 21 metals, its reflectance near 633 nm missed the measured one by 4 percentage points in the median, but by 19 to 28 in copper, TiN and AuAl₂, and in an earlier test by 38 in VN."}, "notes": ["The spectrum is that of independent particles, without local fields or spin–orbit coupling. The free electrons' damping isn't calculated, but taken as 0.1 eV. The transitions between bands are smeared by 0.1 eV, and their lifetimes, which would smooth peaks and dips, are left out.", "A reflectance is a flat surface's at normal incidence, and the colour is that of its mirror reflection in daylight. They and ε are means over polarisations. The film is free-standing and has that mean ε, and the sunlight is AM1.5G. The sphere is far smaller than the wavelength, and a value for a range is a mean over photon energy. The dip is the lowest clear local minimum from 390 to 750 nm, and its place is only rough.", "The lowest plasmon is taken as the first energy at which ε₁ rises through zero with an ε₂ under 2, or under 5 if that zero is sharp. The strongest peak of energy loss can lie far higher. Over 8 eV ε₁ often grazes zero, so the plasmon can be many eV wide, and another zero could have counted. Its energy hasn't been tested against measurement."], "values": {"unscreened_plasma_energy_of_free_electrons_eV": 4.2, "least_unscreened_plasma_energy_over_polarisations_eV": 1.94, "polarisation_of_plasmon_and_onset": "across c", "lowest_plasmon_eV": 14.89, "interband_onset_eV": null, "reflectance_percent": {"450 nm": 48, "550 nm": 53, "633 nm": 52, "650 nm": 52}, "permittivity_at_633_nm": {"ε1": 5.1, "ε2": 19}, "dip_in_reflectance": {"wavelength_nm": 720, "reflectance_percent": 50}, "interband_ε2": {"0.5 eV": 18, "0.75 eV": 19, "1 eV": 27, "1.25 eV": 27, "1.5 eV": 18, "2 eV": 19, "3 eV": 12, "5 eV": 9.0}, "colour_CIELAB": {"L*": 78, "a*": -2, "b*": 5, "C*": 5}, "sunlight_absorbed_by_an_opaque_piece_percent": 46, "daylight_through_a_10_nm_film_percent": 24, "width_of_hyperbolic_range_eV": 0.0, "absorption_of_a_small_sphere_in_water_um2_per_um3": {"400 to 700 nm": 16, "700 to 1350 nm": 5.0}, "mean_interband_ε2_from_800_to_2500_nm": 23}, "structure": {"cell": {"a": 3.334, "c": 14.75}, "sites": [["Hf", "4f", "1/3", "2/3", 0.5818], ["Tl", "2c", "1/3", "2/3", 0.25], ["C", "2a", 0, 0, 0]], "relaxed_in": "r²SCAN", "starting_structure": "a calculated one from the Materials Project"}, "ground_state": {"method": "r²SCAN", "program": "dft", "energy_above_hull_meV_per_atom": 0, "magnetic_order": "none"}, "notes_on_the_results": {"notes": ["The free electrons' plasma energy is 4.20 eV (5.0 across c and 1.9 along c). The plasmon is given for light polarised across c, where the crystal conducts best. That polarisation's ε₁ first rises through zero at 0.86 eV, but with an ε₂ of 29 that is too damped to count as a plasmon. The lowest zero that is sharp, or has little loss, is the plasmon at 14.89 eV.", "Up to 8 eV, the mean ε₂ of the transitions between bands has local peaks of 30 at 1.1 eV and 13 at 4.6 eV. For light polarised across c, the ε₂ of the transitions between bands is already over 1 at 0.3 eV, the lowest energy that is looked at, so no onset is given. A clear window, in which it stays under 1 just above the plasmon, is looked for only where the plasmon lies under 5 eV.", "At 633 nm, by axis, ε is −0.87 + 21i across c and 17 + 16i along c. Depending on the polarisation, it reflects 55% across c and 46% along c, a contrast of 9 points.", "The absorption of a small sphere of it in water has no strong, clear peak between 0.5 and 5 eV, but rises to 56 μm² per μm³ by 5 eV. The sphere's plasmon needs ε₁ near −3.5 and a small ε₂.", "From 1.90 eV to 2.94 eV, ε₁ is negative for one polarisation and positive for another, and that is the widest of several such stretches. But to count as hyperbolic it has to be larger in size than ε₂ in both, and no such range is 0.05 eV wide. Within that stretch it comes nearest at 2.32 eV, where ε is −3.2 + 16i across c and 12 + 22i along c."]}, "run_times": {"this_property": ["r²SCAN single point with independent-particle optics (8 atoms, 507 k-points, 63 empty bands): 40 min on 4 vCPUs (AMD EPYC)."]}}